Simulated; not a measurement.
{"formula": "V14MoAl", "space_group": "P4/mmm", "property": "relaxed structure and formation energy", "method": {"name": "r²SCAN", "program": "dft", "known_error": "On magnetic metals in our tests, it missed measured formation enthalpies by 0.08 eV per atom and volumes by 2% on average. Its competing phases and elements may have used any of our builds. Put on one zero, their energies agreed within 0.13 meV per atom in nine of ten, but about one magnetic run in fifty ended in another state."}, "notes": ["A learned potential took the relaxation's first steps, and DFT finished it. No distortion of lower symmetry was looked for, except any that an order of spins or orbitals brings, so the crystal may be unstable against one.", "The hull is built from a list of measured and predicted phases of these elements, in the same method. Most of those were relaxed by a learned potential and then loosely by DFT, which in a few left the potential's cell as it was.", "In our tests the cohesive energies of 22 transition metals missed by 0.4 eV per atom on average, and a compound carries its elements' errors in proportion.", "The states at the Fermi level are averaged over about 0.1 eV.", "A label such as V1 counts that element's sites, in the structure's order.", "The formation energy is relative to bcc V, bcc Mo and fcc Al."], "caution": "Some of these results are doubtful; see the notes after them.", "structure": {"cell": {"a": 6.001, "c": 6.008}, "sites": [["V", "1a", 0, 0, 0], ["V", "1c", 0.5, 0.5, 0], ["V", "2e", 0, 0.5, 0.5], ["V", "2f", 0, 0.5, 0], ["V", "8r", 0.2456, 0.2456, 0.2446], ["Mo", "1b", 0, 0, 0.5], ["Al", "1d", 0.5, 0.5, 0.5]], "relaxed_in": "r²SCAN", "before_relaxation": {"source": "a calculated one from the Alexandria database", "space_group": "P4/mmm", "cell": {"a": 6.029, "c": 6.046}, "sites": [["V", "1a", 0, 0, 0], ["V", "1c", 0.5, 0.5, 0], ["V", "2e", 0, 0.5, 0.5], ["V", "2f", 0, 0.5, 0], ["V", "8r", 0.2464, 0.2464, 0.2446], ["Mo", "1b", 0, 0, 0.5], ["Al", "1d", 0.5, 0.5, 0.5]]}}, "values": {"formation_energy_eV_per_atom": -0.057, "energy_above_hull_meV_per_atom": 45, "cohesive_energy_eV_per_atom": 4.72, "band_gap_eV": 0.0, "states_at_fermi_level_per_eV_per_atom": 1.39, "unenhanced_sommerfeld_coefficient_mJ_per_K2_per_mol_of_atoms": 3.28, "density_g_per_cm3": 6.42, "volume_Å3_per_atom": 13.52, "magnetic_order": "antiferromagnetic", "kind_of_order_is_decided_in_this_method": false, "net_moment_μB_per_formula_unit": 0.0, "dimensions_of_bonding": 3, "is_polar": false, "nearest_neighbours_Å": {"V–V": 2.55, "V–Mo": 2.59, "V–Al": 2.65}, "neighbours": {"V1": "12 V (8 at 2.55 and 4 at 3.00 Å) and 2 Mo at 3.00 Å", "V2": "12 V (8 at 2.61 and 4 at 3.00 Å) and 2 Al at 3.00 Å", "V3": "10 V (8 at 2.62 and 2 at 3.00 Å), 2 Mo at 3.00 Å and 2 Al at 3.00 Å", "V4": "14 V (8 at 2.58 and 6 at 3.00 Å)", "V5": "12 V (6 at 2.55 to 2.62 and 6 at 2.94 to 3.07 Å), 1 Mo at 2.59 Å and 1 Al at 2.65 Å", "Mo": "14 V (8 at 2.59 and 6 at 3.00 Å)", "Al": "14 V (8 at 2.65 and 6 at 3.00 Å)"}, "lowest_mixture_of_other_formulas": [{"formula": "V14Mo", "space_group": "P-1", "share_of_atoms": 0.713, "formation_energy_eV_per_atom": -0.04, "structure_is_from": "our own calculations"}, {"formula": "V3Al", "space_group": "Fm-3m", "share_of_atoms": 0.25, "formation_energy_eV_per_atom": -0.278, "structure_is_from": "our own calculations"}, {"formula": "V3Mo2", "space_group": "R-3m", "share_of_atoms": 0.037, "formation_energy_eV_per_atom": -0.121, "structure_is_by_analogy": true}], "energy_above_that_mixture_meV_per_atom": 45}, "notes_on_the_results": {"notes": ["Another structure of this formula, one built by analogy with a form of V₁₄WAl, in space group Cmmm, lies 11 meV per atom below the crystal. That structure has a formation energy of −0.068 eV per atom and 13.5 Å³ per atom, and is listed with 16 atoms in its primitive cell. On its own mesh of k-points, that structure's gap is zero in r²SCAN.", "The relaxed crystal is itself among the listed phases, one from Alexandria.", "The magnetic order is undecided, since the lowest states are too close to rank with confidence. DFT often gives a metal weak moments that the real one lacks, so this one's may not be real."]}, "run_times": {"relaxation_and_ground_state": ["The learned potential PET-OMat, first guess at the structure, which DFT may not use (16 atoms): 12 s on 4 vCPUs (AMD EPYC).", "r²SCAN single point, 13 runs (16 atoms): from 14 s (150 k-points, light settings) to 65 s (150 k-points, spin-polarised, light settings) on 4 vCPUs (AMD EPYC), summing to 8.9 min.", "r²SCAN single point, 5 runs (16 atoms): from 10 s (150 k-points, spin-polarised, light settings) to 58 s (972 k-points, spin-polarised) on 16 vCPUs (AMD EPYC), summing to 2.0 min.", "r²SCAN relaxation, 4 runs (16 atoms, spin-polarised): from 23 s (180 k-points, 4 steps) to 31 s (192 k-points, 5 steps) on 16 vCPUs (AMD EPYC), summing to 1.8 min.", "r²SCAN single point with band energies (16 atoms, 972 k-points, bands at 123 k-points, spin-polarised): 1.7 min on 16 vCPUs (Intel Xeon).", "Together these used 2.1 vCPU-hours."]}}